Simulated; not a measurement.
{"property": "binding of a point defect to a dislocation", "host": "BAs", "host_structure": "zinc-blende", "dislocation": "90° Shockley partial", "burgers_vector": "1/6⟨112⟩, 1.95 Å long", "line": "⟨110⟩", "glide_plane": "{111}", "core": "As core", "form": "glide set, with the double-period reconstruction", "defect": "As vacancy", "series": ["Substitutes for As, and its vacancy, at the 90° Shockley partial (As core; double period) in BAs, by defect", "As vacancy at the dislocations of BAs, by dislocation"], "definition": "The defect's energy in the perfect crystal less that at its best place found at the core, each over the same cell without it, so that a positive value means attraction. The defect is defined by the atoms added and removed, and may take any shape. The main value has the Fermi level 15% of the way up each method's own gap, which is about as near to the middle as the clean cores stay neutral in both r²SCAN and HSE06, and on each side the charge that HSE06 makes stable there, among those found. The cores' own bands keep their filling.", "cell": "A periodic cell of 576 atoms, 13.5 Å long along the line, has two straight dislocations of opposite sign, joined by a ribbon of intrinsic stacking fault. Each lies 17 Å from the nearest other, and the cell was strained to cancel its mean stress, except along the line. The two cores are chemically unlike, and can carry opposite charges, which shifts each one's electrostatic potential. One dislocation takes the defect.", "method": "Plane-wave PAW DFT in our DFT code, at 0 K, with no vibrations or spin–orbit coupling. Every run has a cutoff of 330 eV (the middle of its fade, and below the program's default for many elements), with our DFT code's larger frozen core for As, and Gaussian smearing of 0.01 eV. r²SCAN relaxed the structures, at its own lattice. The values in HSE06 and a dielectric-dependent r²SCAN hybrid (10.7% exact exchange, which is 1/ε∞ in r²SCAN) are single points on those. Each supercell's energy follows our DFT code's search for lower electronic states, magnetic ones included. The reference is a perfect supercell of 576 atoms with the same length along the line. Forces are under 0.02 eV/Å, at the k-point (¼, ¼, ¼). Charged cells have Kumagai and Oba's correction, with r²SCAN's static permittivity (a mean of 9.4), and the two cells are aligned by the potential at the atoms farthest from the cores. A charge counts only where our own test finds its carriers bound to the defect, and not spread through the cell or along a core. A carrier that only a hybrid's own relaxation would trap is missed.", "search": "At the core the learned potential PET-MAD made 64 relaxations, from unlike sites and from random leaps. At each charge of the main search another learned potential relaxed 44 starts. In 128 more in all, a neighbour had filled the vacancy. DFT relaxed 40 structures: the lowest of those and some sites picked for their strain or bonding, and at other charges its own lowest and some with a bond opened. The perfect crystal was searched likewise, with 14 in DFT.", "known_errors": "This kind of calculation missed its small check against measurements. In Si, r²SCAN binds neutral O 44% and neutral B 90% more strongly than measured, and neutral Au 53% more weakly, though measurements average over sites. A weaker check of sites, mostly against images of nitride alloys, passed with 9 of 10: in eight cases in GaN, AlN and diamond (four from one experiment) r²SCAN puts the solute on the observed side of the core, as its size alone would, and in GaN it picks the dislocation that gathers more Al, but not the one that gathers more Mg. Binding energies in other hosts, and the charge levels, are unchecked. In 15 repeats, a cell with 1.8 times the atoms changed r²SCAN's binding by 0.025 eV (3%) on average, and by up to 0.08 eV (20%) for a charged dopant in GaAs. In 5, a longer line changed it by 0.016 eV (1%) on average. In 29 random cases, two searches from different seeds, one twice as wide and neither with exchanges of atoms, gave main values within 0.05 eV in 25. For a vacancy and an interstitial in SiC they differed by 0.6 and 0.7 eV (19 and 66%). In 6 cases the energy at some charge differed by over 0.1 eV, so the other charges and the levels are less sure. On 67 bindings in 14 semiconductors, r²SCAN in VASP differed by 0.024 eV (2%) on average, and at most by 0.18 eV (43%), for Cu in InP. That leaves out five in which VASP ended in another spin state, and those in which it gave no value. In 58 tests of r²SCAN, PBEsol and RPBE on small cells, these settings gave forces within 0.5% of those at 600 eV with the default cores.", "doubts": ["A charged defect's binding here includes the electrostatic potential of a charged line, which depends on the distance to the other core, and in a real crystal on its screening."], "charge": {"at_the_core": -1, "in_the_perfect_crystal": 0}, "binding_energy_eV": {"r²SCAN": 2.4, "HSE06": 2.46, "dielectric-dependent r²SCAN hybrid": 2.41}, "agreement": "All find attraction. They span 0.06 eV, or 2% of their mean size.", "by_charge": {"+3": {"r²SCAN at the core": "not calculated", "r²SCAN in the perfect crystal": "leaves holes in a band"}, "+1": {"r²SCAN at the core": "leaves holes in a band", "r²SCAN in the perfect crystal": "3 As + 1 B at 2.05–2.53 Å from the defect's middle, 0.0 μB"}, "0": {"r²SCAN at the core": "3 B + 1 As at 1.93–2.39 Å from the defect's middle, 1.0 μB, and metastable, as freeing carriers to a band gains 1.73 eV", "r²SCAN in the perfect crystal": "3 As + 1 B at 2.04–2.53 Å from the defect's middle, 1.0 μB"}, "−1": {"r²SCAN at the core": "3 As at 1.76–2.14 Å from the defect's middle, 0.0 μB", "r²SCAN in the perfect crystal": "3 As + 1 B at 2.03–2.53 Å from the defect's middle, 2.0 μB", "binding_eV": {"r²SCAN": 2.4, "HSE06": 2.49}}, "−2": {"r²SCAN at the core": "2 B + 3 As at 1.96–2.69 Å from the defect's middle, 1.0 μB, but not stable while the clean core is neutral, so the core itself may hold these carriers", "r²SCAN in the perfect crystal": "3 As + 1 B at 1.99–2.52 Å from the defect's middle, 1.0 μB"}, "−3": {"r²SCAN at the core": "3 As + 2 B at 2.04–2.51 Å from the defect's middle, 0.0 μB, but not stable while the clean core is neutral, so the core itself may hold these carriers", "r²SCAN in the perfect crystal": "3 As + 1 B at 1.97–2.51 Å from the defect's middle, 0.0 μB"}}, "charge_levels": {"about": "Transitions between the charges that count, in eV above the perfect crystal's valence edge, so with no shallow, hydrogen-like ones. HSE06 has only the charges that r²SCAN makes stable, or nearly so, in or near its gap, at the core or in the crystal. The core's are given only within the window in which the clean core stays neutral, as judged by the clean array's bands and by opening a bond to trap two carriers. Here it's narrowed by a deeper trap, which separate runs found by relaxing a guest's charged form without the guest.", "r²SCAN": {"crystal's_gap": 1.4, "in_the_perfect_crystal": {"+1/0": 0.02, "0/−1": 0.21, "−1/−2": 0.83, "−2/−3": 1.25}, "window": [0.11, 0.23], "at_the_core": "none found", "binding_eV_with_the_Fermi_level_at_the_window's_ends": [2.3, 2.4]}, "HSE06": {"crystal's_gap": 1.84, "in_the_perfect_crystal": {"+1/0": 0.04, "0/−1": 0.3, "−1/−2": 1.12, "−2/−3": 1.53}, "window": [0.13, 0.6], "at_the_core": "none found", "binding_eV_with_the_Fermi_level_at_the_window's_ends": [2.32, 2.49]}}, "structures_in_r²SCAN": {"about": "Of the main states. Atoms are given in Å from the middle of the defect, with z along the line, and at the core y normal to {111}. The crystal's nearest neighbours are 2.07 Å apart.", "clean_core": {"period_ang": 6.77, "in_6.77_ang_of_line": {"rings_of_3_4_5_or_7_atoms": {"5": 4, "7": 8}, "atoms_without_their_four_usual_neighbours": {"As bonded to 1 As and 3 B": 4}}, "shortest_and_longest_bonds_ang": {"B–As": [2.02, 2.24], "As–As": [2.54, 2.55]}, "least_and_greatest_bond_angle_deg": [94, 134]}, "at_the_core": {"ang_from_the_core's_middle": 0.9, "side": "level with its middle", "nearest_atoms": "3 As at 1.76–2.14 Å from the defect's middle", "moment_added_to_the_cell_muB": 0.0, "charge_correction_eV": 0.1, "shape": "An atom of the other element has filled the vacancy, which leaves an antisite and a vacancy of that element.", "atoms": ["As -0.78 -0.73 -1.40", "As 1.86 -0.85 -0.36", "As -0.70 2.00 -0.27", "B -0.24 -1.19 2.42", "B 2.71 -0.05 1.35", "B 1.33 2.71 -0.27", "B -0.56 -2.66 1.60", "As -3.20 -0.81 -0.35", "B 2.70 -0.03 -2.02", "B -0.65 -2.82 -1.78", "As 2.40 2.03 1.41", "B -1.73 2.68 1.43", "As 0.29 -3.53 -0.11", "B -1.23 -0.17 3.33", "B -1.27 -0.01 -3.35", "As 1.82 -0.90 2.99", "B 2.19 -2.86 -0.26", "As 2.41 2.04 -1.96"]}, "in_the_perfect_crystal": {"nearest_atoms": "3 As + 1 B at 2.04–2.53 Å from the defect's middle", "moment_added_to_the_cell_muB": 1.0, "relaxation_volume_from_the_cell's_pressure_ang3": -10.2, "shape": "An atom of the other element has filled the vacancy, which leaves an antisite and a vacancy of that element.", "atoms": ["As 0.95 -0.66 1.68", "As 0.02 2.04 0.04", "As -1.93 -0.70 0.03", "B 1.20 -0.85 -2.06", "B 0.99 -2.55 -1.73", "B 2.73 -0.08 -1.73", "B 0.12 -0.09 -3.23", "B 0.96 -2.73 1.65", "B -0.96 2.72 -1.67", "B 2.90 0.01 1.66", "B -2.90 -0.01 -1.68", "B 1.95 2.75 0.00", "B -0.01 0.01 3.37", "B -0.97 2.75 1.70", "B -1.95 -2.76 -0.01", "B -2.92 -0.01 1.69"]}}, "run_times": ["r²SCAN relaxation of the host alone in the dipole's cell, with a search for lower electronic states, in our DFT code (576 atoms): 20 s on one H100.", "a search of a defect's sites and shapes, with the learned potential PET-MAD, 2 runs (576 atoms): 217 to 450 s each on 16 vCPUs (AMD EPYC, AMD EPYC 9755).", "r²SCAN relaxation of the defect in the dipole's cell, with a search for lower electronic states, in our DFT code, 40 runs (575 atoms): 21 to 103 s each on one H100.", "relaxations with a learned potential, and not DFT, 22 runs (575 atoms): 3 to 14 s each on one shared H100.", "HSE06 single point of the defect in the dipole's cell, with a search for lower electronic states, in our DFT code, 3 runs (575 atoms): 35 to 42 s each on one H100.", "HSE06 single point of the host alone in the dipole's cell, with a search for lower electronic states, in our DFT code (576 atoms): 34 s on one H100.", "r²SCAN relaxation of carriers that the clean core traps, in the dipole's cell, with a search for lower electronic states, in our DFT code, 2 runs (576 atoms): 22 s each on one H100.", "HSE06 single point of carriers that the clean core traps, in the dipole's cell, with a search for lower electronic states, in our DFT code (576 atoms): 34 s on one H100.", "dielectric-dependent r²SCAN hybrid single point of the defect in the dipole's cell, with a search for lower electronic states, in our DFT code (575 atoms): 55 s on one H100.", "dielectric-dependent r²SCAN hybrid single point of the host alone in the dipole's cell, with a search for lower electronic states, in our DFT code (576 atoms): 42 s on one H100.", "r²SCAN relaxation of the host alone in the perfect supercell, with a search for lower electronic states, in our DFT code (576 atoms): 20 s on one H100.", "r²SCAN relaxation of the defect in the perfect supercell, with a search for lower electronic states, in our DFT code, 14 runs (575 atoms): 21 to 139 s each on one H100.", "HSE06 single point of the defect in the perfect supercell, with a search for lower electronic states, in our DFT code, 5 runs (575 atoms): 35 to 46 s each on one H100.", "HSE06 single point of the host alone in the perfect supercell, with a search for lower electronic states, in our DFT code (576 atoms): 38 s on one H100.", "dielectric-dependent r²SCAN hybrid single point of the defect in the perfect supercell, with a search for lower electronic states, in our DFT code (575 atoms): 55 s on one H100.", "dielectric-dependent r²SCAN hybrid single point of the host alone in the perfect supercell, with a search for lower electronic states, in our DFT code (576 atoms): 47 s on one H100."]}